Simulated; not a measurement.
{"formula": "Y2Te", "space_group": "C2/m", "property": "Bader charges", "method": {"name": "r²SCAN+rVV10, with Bader's analysis of the density", "program": "our DFT code", "known_error": "In our tests on over 100 crystals, our DFT code's and VASP's mean charges of an element differed by 0.01 e in the median, and by about 0.3 e at most, in perchlorates, where our DFT code's match a calculation with all the electrons."}, "notes": ["Sites are numbered by element in the order of the structure's list, and are given only where an element's atoms differ by 0.05 e or more.", "A Bader charge is not an oxidation state: in a salt it's usually smaller, and in an alloy it also counts how the atoms share the space.", "Our own script averages the atoms' charges, and gives any maximum of the density on a bond between two like atoms of a non-metal or metalloid to those atoms.", "Electrons between the atoms, as in an electride, count as an atom's unless the density has a maximum there.", "The values leave out spin–orbit coupling.", "The remaining notes are on the crystal's structure and ground state.", "r²SCAN+rVV10 can give a metal moments that are too large, or that the real one lacks, and can choose the wrong order."], "caution": "The crystal's structure or ground state is in some doubt; see the notes after the results.", "values": {"mean_charges_e": {"Y": 0.83, "Te": -1.67}, "charges_of_unlike_sites_e": {"Y1": 0.45, "Y2": 1.22}, "mean_basin_volumes_Å3": {"Y": 24.2, "Te": 39.0}}, "structure": {"cell": {"a": 14.874, "b": 3.969, "c": 6.361, "beta": 111.37}, "sites": [["Y", "4i", 0.0048, 0, 0.2579], ["Y", "4i", 0.3107, 0, 0.3341], ["Te", "4i", 0.3593, 0, 0.8843]], "relaxed_in": "r²SCAN+rVV10", "starting_structure": "a calculated one from the Alexandria database"}, "ground_state": {"method": "r²SCAN+rVV10", "program": "our DFT code", "energy_above_hull_meV_per_atom": 41, "magnetic_order": "antiferromagnetic"}, "notes_on_the_results": {"notes": ["The remaining notes are on the crystal's structure and ground state.", "Another structure of this formula, one built by analogy with a form of Dy₂Te, in space group Pnma, lies 40 meV per atom below the crystal."]}, "run_times": {"this_property": ["Our DFT code, r²SCAN+rVV10 single point with Bader charges, 2 runs (12 atoms, 320 k-points, spin-polarised): 87 s to 1.9 min each on 16 vCPUs."]}}